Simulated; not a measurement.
{"material": "amorphous Ga₀.₉Si₀.₁O₁.₅₅ on SiGe", "family": "amorphous insulators on silicon, germanium and other cubic channels", "design": {"channel": "SiGe", "host": "Ga", "guest": "Si", "share": 0.1, "nitrogen": 0}, "what": "one cell of amorphous Ga₀.₉Si₀.₁O₁.₅₅", "formula": "Ga44O76Si5", "method": "Quenched from the melt with the learned potential PET-MAD, which also gave the vibrations, and relaxed with its cell in r²SCAN (our DFT code). The gap with vibrations is from one snapshot, so its difference from the gap at rest is noisy. A gap is at Γ. It passes over one filled level for every 20 anions, and up to as many empty ones that are spread over fewer than ten atoms. The optical permittivity is from r²SCAN in VASP.", "check_against_measurements": {"summary": "This method failed its check, against internal photoemission from one group on 12 channels and photoemission from seven groups on silicon. Between channels, a change in the insulator's conduction edge over the channel's valence edge was 0.68 eV off (root mean square), where 0.5 was allowed and predicting no change gives 0.70. A change of insulator was 0.69 eV off for electrons, against 0.64, and 0.87 for holes, against 0.92. Without silica, both were about twice as far off as predicting no change. Against internal photoemission, the conduction edges of insulators other than silica lay 0.5 eV too low on silicon, on average, and 0.5 eV too high on germanium. Barriers for holes were 0.7 eV too high on average, and Al₂O₃'s and HfO₂'s on silicon 0.9 to 2.3 eV too high. Nine of the alloy channels weren't compared, SiGe among them. The channel's gap, which the barrier for electrons subtracts, is unchecked, as are the density, the permittivity and the bonds.", "properties": {}}, "caveats": ["By our own rule, a cell is partly crystallised if its cations' strongest Bragg peak is over half a perfect crystal's. Glassy ones have 0.15 to 0.4 of it, and some lie between.", "The hybrid's gaps of these glasses can miss those of real films by about 2 eV either way. Silica's is 9.9 eV against a measured 8.9 (Afanas'ev and Stesmans, 2000)."], "quench_ps": 15.0, "partly_crystallised": false, "density_g_cm3": 4.523, "optical_permittivity_zz": 3.156, "gap_ev": {"r2scan": 2.834, "hse06": 4.01, "dielectric_dependent_pbe0": 5.437, "dielectric_dependent_pbe0_with_vibrations": 4.945}, "cations": {"Ga": {"anions_around": 4.341, "median_bond_angstrom": 1.865}, "Si": {"anions_around": 4.0, "median_bond_angstrom": 1.621}}, "largest_force_left_ev_angstrom": 0.033, "structure_from_learned_potential": {"lattice_angstrom": [[11.789, 0.0, 0.0], [0.0, 11.789, 0.0], [0.0, 0.0, 11.789]], "sites_fractional": [["O", 0.3285, 0.5472, 0.2371], ["O", 0.8893, 0.7025, 0.5417], ["O", 0.3634, 0.6528, 0.9961], ["O", 0.5833, 0.8159, 0.0364], ["Ga", 0.437, 0.2762, 0.5417], ["O", 0.0189, 0.7821, 0.7481], ["Ga", 0.0739, 0.1406, 0.8028], ["O", 0.6252, 0.7458, 0.784], ["Ga", 0.0754, 0.7445, 0.8898], ["O", 0.4417, 0.7506, 0.2339], ["O", 0.5312, 0.1766, 0.6746], ["O", 0.2642, 0.0874, 0.9888], ["Ga", 0.6694, 0.4035, 0.623], ["O", 0.3312, 0.1221, 0.2608], ["Ga", 0.8255, 0.195, 0.768], ["O", 0.3799, 0.3567, 0.6588], ["Ga", 0.7693, 0.3098, 0.9836], ["Ga", 0.5777, 0.1571, 0.2161], ["Ga", 0.9455, 0.8289, 0.464], ["Ga", 0.3756, 0.5105, 0.3897], ["Ga", 0.502, 0.9208, 0.9484], ["Si", 0.0172, 0.4317, 0.3767], ["Ga", 0.8301, 0.586, 0.4564], ["Ga", 0.6033, 0.0575, 0.6086], ["O", 0.1329, 0.2039, 0.4103], ["Ga", 0.321, 0.3, 0.7932], ["Ga", 0.9001, 0.9574, 0.9612], ["O", 0.9747, 0.6255, 0.9418], ["Ga", 0.5163, 0.7721, 0.6633], ["O", 0.7859, 0.8591, 0.9023], ["O", 0.7118, 0.5279, 0.539], ["Ga", 0.3915, 0.5229, 0.669], ["O", 0.6329, 0.3886, 0.0201], ["O", 0.9394, 0.0837, 0.8746], ["O", 0.6761, 0.8656, 0.2577], ["O", 0.9019, 0.1617, 0.4841], ["Ga", 0.3239, 0.7354, 0.8606], ["Ga", 0.2192, 0.7018, 0.5368], ["O", 0.5293, 0.0157, 0.2616], ["O", 0.1842, 0.2433, 0.8099], ["O", 0.2355, 0.8164, 0.6365], ["O", 0.0913, 0.7423, 0.4502], ["Ga", 0.7849, 0.7564, 0.2679], ["Ga", 0.109, 0.8926, 0.6718], ["O", 0.8109, 0.7199, 0.1178], ["O", 0.0023, 0.4014, 0.5085], ["O", 0.7242, 0.6541, 0.3629], ["O", 0.5421, 0.4973, 0.3494], ["O", 0.5371, 0.2822, 0.2904], ["O", 0.9943, 0.8374, 0.0059], ["O", 0.4122, 0.6722, 0.7372], ["Ga", 0.2758, 0.2236, 0.3704], ["Ga", 0.5327, 0.8707, 0.1818], ["O", 0.7534, 0.085, 0.6678], ["O", 0.3728, 0.1466, 0.4802], ["O", 0.9341, 0.8018, 0.3067], ["O", 0.7348, 0.3723, 0.3485], ["O", 0.1906, 0.6348, 0.8498], ["O", 0.4964, 0.1817, 0.0845], ["Si", 0.8343, 0.1153, 0.1691], ["O", 0.4499, 0.2572, 0.8786], ["Ga", 0.9292, 0.2882, 0.5777], ["Ga", 0.433, 0.6022, 0.1308], ["Si", 0.3386, 0.7859, 0.3251], ["O", 0.5864, 0.0469, 0.4577], ["Ga", 0.9959, 0.1751, 0.3578], ["O", 0.4561, 0.5393, 0.5295], ["O", 0.5667, 0.9235, 0.6766], ["Ga", 0.176, 0.5236, 0.1921], ["O", 0.8239, 0.6066, 0.7604], ["O", 0.921, 0.5273, 0.3462], ["O", 0.9498, 0.0959, 0.2366], ["O", 0.9672, 0.3274, 0.2937], ["O", 0.5902, 0.4779, 0.7365], ["O", 0.0661, 0.6475, 0.181], ["O", 0.6973, 0.5987, 0.9533], ["Si", 0.6749, 0.5164, 0.0662], ["O", 0.204, 0.8259, 0.9251], ["Ga", 0.6917, 0.983, 0.3608], ["Ga", 0.7177, 0.7554, 0.9954], ["Ga", 0.5649, 0.1616, 0.8271], ["Ga", 0.9254, 0.5088, 0.8464], ["O", 0.4049, 0.4478, 0.046], ["O", 0.5862, 0.5837, 0.1407], ["O", 0.2971, 0.4575, 0.8178], ["Ga", 0.9598, 0.6971, 0.0787], ["Ga", 0.2814, 0.5163, 0.9651], ["O", 0.1527, 0.0055, 0.7737], ["Ga", 0.5915, 0.6104, 0.4627], ["O", 0.813, 0.8796, 0.6781], ["O", 0.8152, 0.2501, 0.1236], ["Ga", 0.8767, 0.7394, 0.6941], ["O", 0.3487, 0.356, 0.4184], ["O", 0.1637, 0.4723, 0.0513], ["O", 0.3191, 0.6781, 0.4144], ["Ga", 0.6924, 0.9, 0.7757], ["Ga", 0.8326, 0.383, 0.2328], ["O", 0.87, 0.3736, 0.8927], ["Ga", 0.67, 0.5967, 0.7926], ["O", 0.9684, 0.1948, 0.698], ["O", 0.5835, 0.3308, 0.5046], ["Ga", 0.8653, 0.0215, 0.5736], ["O", 0.6017, 0.0148, 0.8755], ["O", 0.0246, 0.4715, 0.7379], ["Si", 0.6009, 0.3727, 0.3688], ["O", 0.3774, 0.8931, 0.3993], ["Ga", 0.4301, 0.0349, 0.3857], ["O", 0.7944, 0.3194, 0.6573], ["O", 0.7087, 0.2154, 0.8718], ["O", 0.39, 0.8866, 0.848], ["Ga", 0.1627, 0.5242, 0.7414], ["O", 0.5687, 0.7473, 0.5236], ["O", 0.1401, 0.4692, 0.3332], ["Ga", 0.253, 0.9683, 0.8942], ["Ga", 0.0888, 0.7518, 0.2946], ["O", 0.4281, 0.9492, 0.0833], ["O", 0.2377, 0.5619, 0.6106], ["O", 0.8146, 0.9396, 0.4474], ["Ga", 0.4834, 0.3239, 0.018], ["O", 0.0058, 0.9423, 0.562], ["O", 0.7969, 0.4822, 0.1202], ["O", 0.8153, 0.0248, 0.0719], ["O", 0.2238, 0.8114, 0.2547], ["O", 0.7256, 0.1104, 0.2592], ["Ga", 0.3564, 0.0858, 0.1108]]}, "structure_after_r2scan": {"lattice_angstrom": [[11.821, -0.074, -0.24], [-0.074, 11.513, 0.152], [-0.24, 0.152, 11.94]], "sites_fractional": [["O", 0.3282, 0.5441, 0.2344], ["O", 0.8967, 0.705, 0.5452], ["O", 0.3696, 0.6479, 0.9912], ["O", 0.5806, 0.8149, 0.0375], ["Ga", 0.438, 0.2763, 0.5435], ["O", 0.0213, 0.7831, 0.7512], ["Ga", 0.0729, 0.1401, 0.8083], ["O", 0.6265, 0.7445, 0.7788], ["Ga", 0.0779, 0.7435, 0.8934], ["O", 0.4399, 0.7485, 0.2368], ["O", 0.5336, 0.1824, 0.6686], ["O", 0.258, 0.0894, 0.9921], ["Ga", 0.671, 0.4038, 0.6236], ["O", 0.3329, 0.1232, 0.2594], ["Ga", 0.8292, 0.1983, 0.7702], ["O", 0.3747, 0.3544, 0.6557], ["Ga", 0.7697, 0.3075, 0.981], ["Ga", 0.5763, 0.1575, 0.2192], ["Ga", 0.9496, 0.8334, 0.4618], ["Ga", 0.3739, 0.5122, 0.3899], ["Ga", 0.5006, 0.9241, 0.949], ["Si", 0.02, 0.4368, 0.381], ["Ga", 0.8299, 0.5893, 0.4608], ["Ga", 0.6052, 0.0632, 0.6038], ["O", 0.1373, 0.1875, 0.4063], ["Ga", 0.3195, 0.2984, 0.7895], ["Ga", 0.8992, 0.9599, 0.9659], ["O", 0.9792, 0.6212, 0.9442], ["Ga", 0.5156, 0.773, 0.659], ["O", 0.7835, 0.863, 0.9033], ["O", 0.7119, 0.5345, 0.543], ["Ga", 0.3884, 0.5236, 0.6651], ["O", 0.6339, 0.3855, 0.0152], ["O", 0.9389, 0.0904, 0.8816], ["O", 0.6767, 0.8661, 0.254], ["O", 0.9001, 0.1644, 0.4866], ["Ga", 0.3253, 0.7347, 0.8575], ["Ga", 0.2216, 0.7073, 0.5338], ["O", 0.5258, 0.0117, 0.2634], ["O", 0.1806, 0.2492, 0.8111], ["O", 0.2362, 0.8181, 0.6379], ["O", 0.0945, 0.7513, 0.4463], ["Ga", 0.7869, 0.7569, 0.264], ["Ga", 0.1117, 0.894, 0.6732], ["O", 0.8113, 0.7229, 0.1164], ["O", 0.0203, 0.3938, 0.5099], ["O", 0.7243, 0.6599, 0.3653], ["O", 0.539, 0.5039, 0.3516], ["O", 0.5383, 0.285, 0.2891], ["O", 0.9961, 0.8383, 0.0048], ["O", 0.4117, 0.6734, 0.7342], ["Ga", 0.2767, 0.2193, 0.3691], ["Ga", 0.5307, 0.8681, 0.1807], ["O", 0.7535, 0.088, 0.6679], ["O", 0.3773, 0.1421, 0.4793], ["O", 0.9341, 0.8079, 0.3055], ["O", 0.7339, 0.382, 0.349], ["O", 0.1909, 0.6329, 0.8463], ["O", 0.4962, 0.1789, 0.0857], ["Si", 0.8322, 0.1111, 0.1728], ["O", 0.4506, 0.2523, 0.874], ["Ga", 0.9321, 0.2906, 0.5804], ["Ga", 0.4324, 0.5908, 0.1289], ["Si", 0.3359, 0.7827, 0.32], ["O", 0.5896, 0.047, 0.4552], ["Ga", 0.9936, 0.1748, 0.3652], ["O", 0.4573, 0.5391, 0.5311], ["O", 0.5636, 0.9282, 0.675], ["Ga", 0.174, 0.5238, 0.1896], ["O", 0.8256, 0.6062, 0.7635], ["O", 0.9275, 0.5388, 0.3607], ["O", 0.9467, 0.0937, 0.2451], ["O", 0.9621, 0.3314, 0.3011], ["O", 0.5959, 0.4708, 0.7374], ["O", 0.0592, 0.6437, 0.183], ["O", 0.6946, 0.6003, 0.9531], ["Si", 0.6745, 0.5149, 0.0646], ["O", 0.2085, 0.8205, 0.9337], ["Ga", 0.6899, 0.9784, 0.3624], ["Ga", 0.7132, 0.7592, 0.9958], ["Ga", 0.5658, 0.1634, 0.8203], ["Ga", 0.9305, 0.5059, 0.8456], ["O", 0.3991, 0.4362, 0.0483], ["O", 0.5859, 0.5762, 0.1382], ["O", 0.2997, 0.4571, 0.816], ["Ga", 0.9567, 0.695, 0.0752], ["Ga", 0.2783, 0.5124, 0.962], ["O", 0.1505, 0.0047, 0.7795], ["Ga", 0.5913, 0.6165, 0.4629], ["O", 0.8121, 0.8817, 0.6803], ["O", 0.8132, 0.2492, 0.1245], ["Ga", 0.8794, 0.7404, 0.6933], ["O", 0.3488, 0.3548, 0.418], ["O", 0.1628, 0.474, 0.0501], ["O", 0.3135, 0.6732, 0.4118], ["Ga", 0.6922, 0.902, 0.7735], ["Ga", 0.8266, 0.3771, 0.2337], ["O", 0.8755, 0.368, 0.8955], ["Ga", 0.6732, 0.5941, 0.7931], ["O", 0.9684, 0.1896, 0.6984], ["O", 0.5852, 0.3316, 0.5031], ["Ga", 0.8638, 0.0206, 0.578], ["O", 0.6005, 0.0149, 0.8732], ["O", 0.023, 0.4703, 0.7367], ["Si", 0.6005, 0.3771, 0.3694], ["O", 0.3698, 0.8902, 0.3976], ["Ga", 0.4309, 0.0325, 0.3847], ["O", 0.8012, 0.325, 0.6574], ["O", 0.71, 0.2166, 0.8667], ["O", 0.386, 0.8915, 0.8474], ["Ga", 0.1625, 0.5233, 0.7372], ["O", 0.5643, 0.7546, 0.5205], ["O", 0.1404, 0.4699, 0.3309], ["Ga", 0.2528, 0.9677, 0.901], ["Ga", 0.0847, 0.7525, 0.2923], ["O", 0.427, 0.9496, 0.0798], ["O", 0.2347, 0.5623, 0.6085], ["O", 0.8152, 0.9386, 0.4497], ["Ga", 0.4841, 0.3202, 0.0115], ["O", 0.0061, 0.9455, 0.5646], ["O", 0.7972, 0.4834, 0.1219], ["O", 0.8159, 0.0213, 0.0754], ["O", 0.2203, 0.8065, 0.2468], ["O", 0.7245, 0.1081, 0.2583], ["Ga", 0.3546, 0.0862, 0.1126]]}, "run_times": ["r²SCAN and HSE06 on the channel's crystal in our DFT code (8 atoms): 40 s on 16 vCPUs (AMD EPYC).", "melt, quench and vibrations of the glass with PET-MAD, 6 runs (125 atoms): 2,671 to 3,158 s each on 4 vCPUs (AMD EPYC).", "r²SCAN relaxation of the glass in our DFT code, 6 runs (125 atoms): 157 to 601 s each on 16 vCPUs (AMD EPYC, Intel Xeon).", "levels of the glass in our DFT code, once with HSE06 and twice with dielectric-dependent PBE0, 6 runs (125 atoms): 372 to 672 s each on 16 vCPUs (AMD EPYC).", "melt and quench of the insulator on the channel with PET-MAD, 10 runs (247 atoms): 687 to 1,580 s each on 16 vCPUs (AMD EPYC, Intel Xeon).", "r²SCAN relaxation of the stack in our DFT code, 10 runs (247 atoms): 205 to 634 s each on 16 vCPUs (AMD EPYC, Intel Xeon)."]}